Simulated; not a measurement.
{"step": "Mo(CH2CHCHCH2)* + O* → Mo(CH2CHCCH2)* + OH*", "face": "Mo(110)", "about": "Part of a network of reactions for the thermal atomic layer deposition of Mo on itself. The slab was cut from the crystal at rev-vdW-DF2's lattice (a = 3.149 Å), and is 6.7 Å thick, with its lowest 50% of atoms held. In rev-vdW-DF2's tests of this slab with Cl, CO and an adatom, a finer k-mesh than the energies' moved an energy of adsorption by up to 0.03 eV (1.5%), a wider cell (where the site was the same) by 0.02 eV (0.8%), and more held layers by 0.02 eV (0.9%), where the percentages are of those energies' mean size. ", "method": "Plane-wave PAW DFT in our DFT code. rev-vdW-DF2 made the structures and vibrations, from starts that learned potentials proposed, and r²SCAN+rVV10, optB88-vdW and RPBE are single points on those structures. optB88-vdW is close kin to rev-vdW-DF2, so their agreement shows little, and RPBE has no dispersion, so it binds large fragments too weakly. A star marks what is adsorbed. Each fragment is alone in its cell on a clean face, where a film that grows is crowded and rough. Energies are electronic, with no zero-point energy unless they say so. The slab is Mo64, with its lowest 32 atoms held, in a cell of 1.12 nm² by 22.5 Å, with a dipole correction. Its k-mesh is 2×2 shifted for structures and 3×3 for energies, which are extrapolated from a Gaussian smearing of 0.2 eV. Each energy had a search for lower electronic states. rev-vdW-DF2's also tested for a magnet, and the other methods have spin only where it found one. Wavenumbers are with the slab held still, so by the reduced mass the stretch of a bond to one of its atoms is too low, by up to about half where that atom is much the lighter. Reactants and products are each at their lowest found, and apart, from runs that aren't among those timed here. Atoms count as bonded within 1.22 times the sum of their covalent radii plus 0.1 Å, and hollows of different stacking aren't told apart.", "search": "The learned potential PET-MAD began 18 scans and 40 guesses with the bonds half made, and refined the lowest, which it also tried at 24 other places. Another learned potential climbed from 32 copies of the lowest tops. DFT tried 4 of the lowest paths, and a lower one may exist. Moves between sites and conformers are taken to be faster than the step. One calculator jumped between all these structures, which is the likely cause of any warning on its trajectory's energy.", "known_errors": ["Against 15 barriers of small molecules on Ru, Rh, Ir and NiAl, derived from measurements (three are those of functionals that match molecular beams, one of them RPBE), the mean absolute error was 0.41 eV (46% of the mean size) in rev-vdW-DF2, 0.50 (55%) in r²SCAN+rVV10, 0.35 (39%) in optB88-vdW and 0.16 (18%) in RPBE. On average rev-vdW-DF2 put the 7 from the gas 0.56 eV (77%) too low, the 5 splittings on the surface 0.29 eV (31%) too low and the 3 recombinations 0.28 eV (22%) too high. In rev-vdW-DF2, 29 differences between them of over 0.2 eV (0.87 on average) were 58% off, and 86% had the right sign. So rev-vdW-DF2 missed our pass mark (0.2 eV and 25%, with differences under 50% off and 85% right in sign). RPBE met it. Trends between faces are barely tested. No measured case had a halogen, a precursor or a large ligand, or was on Mo or a silicide.", "In all 26 whole reactions that were checked against tabulated enthalpies (of metal halides, carbonyls and RuO₄), all four methods put the way from the gaseous precursor to the film too far uphill, by a mean 1.6 to 1.9 eV a molecule (47% to 57% of the mean size). Their spread doesn't show this error, and how it's shared among the steps is unknown.", "A random 162 steps were searched again on PET-MAD alone, about three times as hard and from another seed. In rev-vdW-DF2 its top was over 0.1 eV lower (about 14% of a typical barrier) in 24, and that much higher in 11. Only 10 of the lower ones were converged saddles that lead to the products, and those were at most 0.5 eV lower.", "As a test of the program alone, VASP made r²SCAN+rVV10 single points on the same structures for 1099 steps of smaller fragments without spin. Its barriers differed from our DFT code's by a mean 0.004 eV (0.6% of their mean size), and by at most 0.03."], "outcome": "The top is a saddle that was converged on DFT's forces, with a negative curvature along its mode. DFT relaxations from its two sides gave the structures before and after it. Those could stop at 0.05 eV/Å, so either may be a shelf and no true minimum.", "top_above_the_reactants_eV": {"rev-vdW-DF2": 1.78, "r²SCAN+rVV10": 1.88, "optB88-vdW": 1.81, "RPBE": 1.77, "range": "0.11 eV, 6% of their mean size (0.10 eV without RPBE)"}, "reaction_energy_eV": {"rev-vdW-DF2": 0.96, "r²SCAN+rVV10": 0.97, "optB88-vdW": 0.98, "RPBE": 1.01, "range": "0.05 eV, 5% of their mean size (0.02 eV without RPBE)", "signs": "agree"}, "rates": {"about": "By transition-state theory, at kT/h over the highest in free energy of the top and the two sides, with no tunnelling, diffusion or count of equivalent paths. Where two fragments meet, a constant is per site, and is to be multiplied by both coverages. The adsorbate's atoms vibrate harmonically on a rigid slab, with imaginary modes and those under 50 cm⁻¹ raised to that, which understates the entropy of what is loosely bound.", "°C": [200, 300, 400], "forward": {"rev-vdW-DF2_zero_point_change_to_the_top_eV": -0.13, "rev-vdW-DF2_prefactor_over_the_top_at_300_°C_per_s": "2.1e+13", "log10_rate_constant_per_s": {"rev-vdW-DF2": [-4.4, -1.2, 1.0], "r²SCAN+rVV10": [-5.4, -2.1, 0.3], "optB88-vdW": [-4.7, -1.5, 0.8], "RPBE": [-4.3, -1.2, 1.1], "range": [1.1, 0.9, 0.8], "range_without_RPBE": [1.0, 0.9, 0.7]}}, "backward": {"rev-vdW-DF2_zero_point_change_to_the_top_eV": -0.1, "rev-vdW-DF2_prefactor_over_the_top_at_300_°C_per_s": "7.8e+12", "log10_rate_constant_per_s": {"rev-vdW-DF2": [5.2, 6.5, 7.5], "r²SCAN+rVV10": [4.3, 5.8, 6.9], "optB88-vdW": [5.0, 6.4, 7.4], "RPBE": [5.8, 7.1, 8.0], "range": [1.5, 1.3, 1.1], "range_without_RPBE": [0.9, 0.7, 0.6]}}}, "in_rev-vdW-DF2": {"apart": {"Mo(CH2CHCHCH2)*": "Mo to 4 Mo; C to 1 Mo (×2); C to 3 Mo (×2); H to 1 Mo (×2)", "O*": "O to 3 Mo", "Mo(CH2CHCCH2)*": "Mo to 4 Mo; C to 2 Mo; C to 3 Mo (×2); C to 1 Mo; H to 1 Mo", "OH*": "O to 3 Mo"}, "along_the_path": {"before": {"eV_against_the_top_on_the_structures_mesh": -1.29, "parting_C5–H6_Å": 1.11, "forming_H6–O12_Å": 2.34, "bonded": "Mo to 4 Mo; C to 1 Mo; C to 3 Mo; C to 2 Mo (×2); O to 3 Mo"}, "top": {"eV_against_the_top_on_the_structures_mesh": 0.0, "parting_C5–H6_Å": 1.58, "forming_H6–O12_Å": 1.23, "bonded": "Mo to 4 Mo; C to 1 Mo (×2); C to 2 Mo (×2); H to 1 Mo (×2); O to 3 Mo"}, "after": {"eV_against_the_top_on_the_structures_mesh": -0.61, "parting_C5–H6_Å": 3.15, "forming_H6–O12_Å": 0.97, "bonded": "Mo to 4 Mo; C to 1 Mo; C to 3 Mo; C to 2 Mo (×2); H to 1 Mo; O to 3 Mo"}}, "at_the_top": {"bonds_to_the_slab_Å": {"Mo1–Mo(s)": [2.41, 2.42, 2.62, 3.1], "C2–Mo(s)": [2.32], "C5–Mo(s)": [2.23, 2.37], "H6–Mo(s)": [1.99], "C7–Mo(s)": [2.23, 2.5], "H8–Mo(s)": [2.15], "C9–Mo(s)": [2.26], "O12–Mo(s)": [2.07, 2.18, 2.25]}, "own_bonds_Å": {"Mo1–C2": 2.45, "C2–C5": 1.47, "C5–C7": 1.48, "C7–C9": 1.46, "H6–O12": 1.23}, "bader_charge_e": -1.9, "bader_charges_e": {"Mo1": 0.07, "C2": -0.32, "C5": -0.48, "C7": -0.27, "C9": -0.26, "O12": -1.11}, "work_function_eV": {"clean": 4.84, "with_it": 4.13}, "d_band_centre_of_the_bonded_atoms_when_clean_eV": -0.21, "largest_move_of_a_slab_atom_Å": 0.19, "wavenumbers_cm-1": "1453i 101 119 130 186 211 227 279 299 319 340 373 411 455 509 575 612 645 800 832 863 931 981 1055 1071 1114 1165 1256 1367 1384 1476 2566 2829 2955 2958 3042", "structure_Å": "Mo1 0.00 0.00 1.86; C2 -2.03 1.24 2.45; H3 -2.18 0.24 2.92; H4 -1.52 1.94 3.13; C5 -3.23 1.77 1.80; H6 -4.17 0.51 1.85; C7 -3.67 3.18 1.91; H8 -4.79 3.32 2.10; C9 -2.84 4.33 2.24; H10 -1.89 4.18 2.76; H11 -3.38 5.23 2.59; O12 -4.58 -0.55 1.40; Mo(s) 2.12 -1.40 0.07; Mo(s) 1.15 1.14 0.06; Mo(s) -0.67 -1.43 0.05; Mo(s) -1.60 1.21 0.18; Mo(s) -4.38 1.18 -0.02; Mo(s) -5.24 3.75 0.04; Mo(s) -2.51 3.75 0.09; Mo(s) -6.14 -1.36 0.11; Mo(s) -3.35 -1.49 0.02"}}, "run_times": ["a search for a fragment's poses with the learned potential PET-MAD (75 atoms): 614 s on 16 vCPUs (AMD EPYC).", "a search for a step's saddles with the learned potential PET-MAD (76 atoms): 1,221 s on 16 vCPUs (Intel Xeon).", "rev-vdW-DF2 search for a saddle and its ends in our DFT code, with the learned potential PET-MAD choosing the steps, 2 runs (76 atoms): 593 to 655 s each on 16 vCPUs (AMD EPYC, Intel Xeon).", "rev-vdW-DF2 relaxation of a slab in our DFT code (64 atoms): 29 s on 16 vCPUs (AMD EPYC).", "rev-vdW-DF2 single point on a slab in our DFT code, with a search for lower electronic states, 3 runs (64 to 76 atoms): 19 to 507 s each on 16 vCPUs (AMD EPYC, Intel Xeon).", "r²SCAN+rVV10 single point on a slab in our DFT code, with a search for lower electronic states, 2 runs (64 to 76 atoms): 123 to 155 s each on 16 vCPUs (AMD EPYC).", "optB88-vdW single point on a slab in our DFT code, with a search for lower electronic states, 2 runs (64 to 76 atoms): 37 to 145 s each on 16 vCPUs (AMD EPYC, Intel Xeon).", "RPBE single point on a slab in our DFT code, with a search for lower electronic states, 2 runs (64 to 76 atoms): 32 to 155 s each on 16 vCPUs (AMD EPYC, Intel Xeon).", "searches for saddles and their ends with a learned potential, and not DFT (76 atoms): 9 s on one shared H100.", "rev-vdW-DF2 force constants of an adsorbate by finite differences in our DFT code, 2 runs (76 atoms): 846 to 1,327 s each on 16 vCPUs (AMD EPYC, Intel Xeon)."]}